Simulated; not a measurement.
{"material": "amorphous SiO₂/largely crystalline HfO₂ with an oxide layer of 50% Ca and 50% La, at 3.6×10¹⁴ cations/cm²", "family": "thinner and thicker dipole layers between amorphous silica and largely crystalline hafnia", "design": {"dopant": "Ca", "codopant": "La", "share": 50, "cations": 4}, "added_cations_1e14_per_cm2": {"Ca": 1.81, "La": 1.81}, "method": "Learned potentials made this structure. NEP89 quenched the two films, and PET-MAD relaxed them, and then, with every mass set to 25 u, melted the middle of the stack at 5000 K, held it at 3200 K for 4.5 ps, cooled it to 1400 K in 9 ps and then to 100 K, and relaxed it. r²SCAN at 500 eV (PAW, Γ point, dipole correction) then relaxed it for up to 12 steps, towards 0.12 eV/Å. Atoms tagged 0 stayed where the potentials put them, and those tagged 2 moved as one body. The undoped stacks' and crystalline oxides' values were calculated beforehand in the DFT code, with the same PAW files. A threshold shift is the vacuum step of a blank, which is the same stack with a layer of HfO₂, less this stack's. The blank's layer has as many cations as this one. What HSE06 adds to the blank is taken from a blank with eight. No cell was tested for whether bonds still join the silica to the hafnia.", "check_against_measurements": "At this dose the method failed its check. With La, Al and Y, mean shifts from the blank were 0.165 V off, where predicting no shift gives 0.166, though the three came out in the measured order. From the stack with no layer, which wasn't the check's zero, they were 0.05 V off. The measured values were interpolated or scaled from other doses, and the other elements and quantities are unchecked at this one. No measured shift was compared for Ca. Measured with La alone, in other stacks: −55 mV for each 10¹⁴/cm² (Suarez-Segovia et al., IEEE Electron Device Letters), and −0.35 V from a cap of unknown dose (Sato et al., VLSI Symposium 2008).", "limits": "There is no silicon channel, gate metal or fixed charge, and the layer was put at the interface by hand. The potentials have no explicit long-range electrostatics. PET-MAD's energies favour large dipoles more than r²SCAN's do, so it probably exaggerates differences between layers. The slab's free faces can set its gap. The melt's height is fixed by an assumed volume for each oxide, which the added thickness mostly repeats.", "note": "This is one small glass. Its step scatters from glass to glass by 0.6 to 1.2 V, depending on the layer, so only the mean of many is a prediction. A state's shares are as the DFT code divides it among the atoms, and another division would give other shares.", "zero_of_the_shifts": "The blank only adds HfO₂ to HfO₂, which should shift nothing, yet its vacuum step lies 0.21 ± 0.05 V from that of the stack with no layer, for an unknown cause. So the zero of these shifts is unsure by about that much, and those from the blank were mostly more negative than the measured ones.", "threshold_shift_of_all_cells_V": {"mean": -0.35, "standard_error": 0.078, "cells": 127, "mean_from_the_stack_with_no_layer": -0.136}, "r2SCAN": {"vacuum_step_hafnia_less_silica_eV": -0.713, "slab_gap_eV": 4.21, "highest_filled_state_shares": {"O": 0.96, "Si": 0.0, "Hf": 0.04, "La": 0.0, "Ca": 0.0}, "lowest_empty_state_shares": {"O": 0.48, "Si": 0.02, "Hf": 0.34, "La": 0.13, "Ca": 0.03}, "threshold_shift_V": 0.422, "largest_force_left_eV_per_angstrom": 0.105, "dopants": {"Ca": {"effective_coordination_number": 4.1, "oxygen_bond_angstrom": 2.349, "share_of_its_oxygens_on_Si": 0.12, "share_of_its_oxygens_on_Hf": 0.88}, "La": {"effective_coordination_number": 5.04, "oxygen_bond_angstrom": 2.436, "share_of_its_oxygens_on_Si": 0.27, "share_of_its_oxygens_on_Hf": 0.91}}, "Si_O_Si_bridges": 46, "oxygens_on_one_Si": 4, "O_O_bonds": 0}, "structure_from_the_learned_potentials": {"cell_angstrom": [10.5, 10.5, 28.0], "elements": "O O O O Si O O Si O Si O Si O O O O O Si Si O O Si Si Si O Si O O O Si O O O Si Si O O O Si O Si O O Si O Si O O Si O O O O O Si O O O O O O Si O Si Si O O O Si O O Si O O Hf O O O O O Hf O Hf Hf O O O Hf Hf O Hf Hf O O Hf Hf O O O O O O O O O Hf O O Hf Hf O O O O O O O Hf O O O Hf Hf Hf O Hf Hf O O O Hf O O O Hf O O O Hf O Hf O Hf O La O O O O Ca O La Ca", "tags": "111010101100111010101010011111110101000001110000000000011001110011110001112212122212112122222111111122121221212212112121112111222212211221112122111111111", "positions_angstrom": [[2.494, 5.787, 11.553], [7.774, 7.947, 10.125], [9.752, 2.448, 12.22], [5.884, 2.443, 5.691], [0.652, 1.831, 11.643], [0.564, 1.267, 5.606], [6.971, 2.129, 12.191], [8.22, 1.629, 8.491], [8.918, 5.862, 9.174], [4.132, 5.637, 11.373], [4.979, 0.571, 7.456], [3.121, 4.092, 7.873], [6.247, 10.08, 12.403], [0.577, 9.138, 10.235], [1.084, 8.403, 12.959], [8.508, 2.124, 5.451], [9.166, 9.085, 12.109], [9.2, 8.319, 6.068], [1.492, 8.266, 9.22], [8.0, 7.351, 5.462], [5.703, 0.877, 10.087], [5.835, 0.018, 8.709], [8.272, 7.764, 11.718], [1.862, 1.843, 8.968], [3.276, 1.653, 5.822], [4.402, 7.817, 9.23], [8.422, 1.882, 10.046], [2.87, 4.938, 9.247], [9.326, 6.505, 11.688], [1.644, 5.466, 10.206], [0.319, 4.587, 10.546], [1.034, 6.755, 9.529], [7.012, 6.582, 7.739], [9.333, 5.304, 10.611], [3.934, 6.487, 6.36], [3.026, 8.528, 9.702], [9.583, 1.3, 7.688], [5.411, 6.386, 5.666], [4.66, 1.943, 6.64], [0.157, 7.94, 5.419], [6.974, 6.236, 6.138], [0.718, 0.338, 12.183], [3.185, 1.949, 9.905], [8.335, 2.671, 11.441], [1.915, 0.639, 7.876], [9.534, 1.0, 6.084], [1.792, 3.168, 8.005], [2.84, 7.321, 5.501], [8.152, 7.243, 8.699], [7.395, 0.229, 8.303], [2.162, 9.77, 5.615], [4.149, 7.168, 7.802], [7.429, 4.682, 5.819], [3.195, 5.057, 6.586], [1.643, 8.293, 5.998], [4.427, 1.573, 12.206], [4.796, 6.613, 10.249], [9.048, 9.944, 5.817], [7.467, 2.858, 7.733], [7.194, 7.415, 12.888], [4.707, 6.13, 12.759], [5.852, 0.929, 11.701], [4.41, 3.12, 7.73], [1.981, 0.748, 6.231], [3.493, 2.589, 11.367], [0.644, 1.794, 10.015], [5.503, 8.978, 9.024], [2.011, 2.681, 12.121], [7.337, 3.072, 6.125], [9.196, 7.953, 7.671], [1.437, 8.235, 7.595], [0.328, 9.277, 11.886], [4.663, 0.548, 17.876], [0.527, 9.207, 18.729], [2.34, 0.554, 22.153], [0.588, 6.953, 22.578], [4.182, 3.111, 18.836], [2.344, 9.801, 20.569], [0.885, 0.398, 15.137], [5.841, 9.808, 20.566], [9.34, 0.555, 22.151], [5.841, 7.281, 20.766], [9.345, 3.532, 18.176], [5.84, 0.558, 22.15], [9.145, 9.73, 16.42], [7.578, 3.154, 18.981], [5.84, 2.031, 20.76], [6.437, 2.568, 14.639], [7.592, 8.395, 21.049], [7.591, 4.513, 22.523], [5.84, 5.808, 22.154], [0.592, 3.14, 21.051], [4.092, 4.512, 22.526], [8.795, 5.423, 17.463], [4.018, 7.064, 17.15], [6.169, 5.855, 14.084], [0.357, 6.026, 15.001], [7.716, 8.425, 18.817], [2.675, 8.75, 16.693], [5.987, 8.486, 16.774], [0.591, 4.51, 22.523], [9.341, 7.276, 20.757], [6.431, 2.896, 16.561], [7.594, 6.955, 22.576], [9.64, 1.436, 17.838], [7.592, 3.145, 21.049], [2.341, 7.274, 20.763], [5.116, 4.068, 14.311], [4.09, 8.393, 21.053], [7.272, 6.88, 17.486], [7.591, 9.763, 22.524], [0.589, 9.76, 22.52], [5.616, 6.125, 17.974], [2.341, 2.024, 20.762], [5.378, 0.892, 14.814], [4.041, 8.522, 18.894], [4.089, 6.953, 22.581], [5.924, 2.192, 18.27], [9.342, 2.027, 20.762], [7.713, 4.41, 14.183], [2.62, 3.128, 15.885], [9.167, 5.191, 15.404], [4.09, 3.144, 21.051], [2.382, 9.899, 18.362], [0.699, 3.486, 18.841], [9.762, 1.174, 15.786], [2.34, 5.804, 22.155], [5.84, 4.559, 20.568], [4.09, 1.704, 22.577], [4.092, 9.762, 22.526], [2.475, 3.382, 17.85], [7.59, 1.705, 22.575], [9.338, 9.804, 20.566], [9.705, 3.339, 16.132], [5.814, 9.576, 18.434], [9.342, 4.553, 20.565], [0.591, 1.702, 22.581], [2.827, 5.463, 17.16], [9.156, 10.073, 18.41], [8.112, 1.211, 14.667], [9.34, 5.806, 22.149], [4.618, 6.588, 15.308], [0.592, 8.39, 21.048], [2.343, 4.552, 20.57], [2.814, 5.026, 14.678], [7.228, 0.515, 18.451], [8.221, 4.24, 11.13], [2.156, 1.245, 17.747], [7.611, 6.682, 15.506], [3.086, 0.944, 15.53], [4.303, 3.997, 11.264], [6.898, 9.636, 14.512], [0.786, 8.53, 15.124]]}, "structure_after_r2SCAN": {"cell_angstrom": [10.5, 10.5, 28.0], "elements": "O O O O Si O O Si O Si O Si O O O O O Si Si O O Si Si Si O Si O O O Si O O O Si Si O O O Si O Si O O Si O Si O O Si O O O O O Si O O O O O O Si O Si Si O O O Si O O Si O O Hf O O O O O Hf O Hf Hf O O O Hf Hf O Hf Hf O O Hf Hf O O O O O O O O O Hf O O Hf Hf O O O O O O O Hf O O O Hf Hf Hf O Hf Hf O O O Hf O O O Hf O O O Hf O Hf O Hf O La O O O O Ca O La Ca", "tags": "111010101100111010101010011111110101000001110000000000011001110011110001112212122212112122222111111122121221212212112121112111222212211221112122111111111", "positions_angstrom": [[2.652, 5.78, 11.579], [7.816, 7.992, 10.092], [9.824, 2.555, 12.175], [5.884, 2.443, 5.691], [0.703, 1.892, 11.625], [0.564, 1.267, 5.606], [7.065, 2.177, 12.148], [8.22, 1.629, 8.491], [8.976, 5.889, 9.139], [4.284, 5.592, 11.358], [4.979, 0.571, 7.456], [3.121, 4.092, 7.873], [6.386, 10.101, 12.311], [0.636, 9.239, 10.177], [1.219, 8.466, 12.846], [8.508, 2.124, 5.451], [9.256, 9.142, 12.06], [9.2, 8.319, 6.068], [1.549, 8.31, 9.215], [8.0, 7.351, 5.462], [5.718, 0.915, 10.071], [5.835, 0.018, 8.709], [8.386, 7.823, 11.636], [1.862, 1.843, 8.968], [3.276, 1.653, 5.822], [4.442, 7.816, 9.224], [8.471, 1.899, 10.029], [2.903, 4.95, 9.237], [9.438, 6.567, 11.622], [1.746, 5.508, 10.253], [0.408, 4.631, 10.554], [1.122, 6.815, 9.619], [7.012, 6.582, 7.739], [9.427, 5.344, 10.569], [3.934, 6.487, 6.36], [3.086, 8.562, 9.691], [9.583, 1.3, 7.688], [5.411, 6.386, 5.666], [4.66, 1.943, 6.64], [0.157, 7.94, 5.419], [6.974, 6.236, 6.138], [0.723, 0.409, 12.186], [3.201, 1.908, 9.887], [8.413, 2.737, 11.388], [1.915, 0.639, 7.876], [9.534, 1.0, 6.084], [1.792, 3.168, 8.005], [2.84, 7.321, 5.501], [8.152, 7.243, 8.699], [7.395, 0.229, 8.303], [2.162, 9.77, 5.615], [4.149, 7.168, 7.802], [7.429, 4.682, 5.819], [3.195, 5.057, 6.586], [1.643, 8.293, 5.998], [4.481, 1.566, 12.212], [4.871, 6.612, 10.228], [9.048, 9.944, 5.817], [7.467, 2.858, 7.733], [7.314, 7.486, 12.785], [4.966, 5.98, 12.729], [5.926, 0.964, 11.688], [4.41, 3.12, 7.73], [1.981, 0.748, 6.231], [3.552, 2.564, 11.331], [0.652, 1.818, 10.007], [5.546, 8.97, 9.008], [2.08, 2.709, 12.079], [7.337, 3.072, 6.125], [9.196, 7.953, 7.671], [1.437, 8.235, 7.595], [0.415, 9.35, 11.83], [5.449, 0.677, 17.775], [1.332, 9.334, 18.58], [3.153, 0.725, 21.98], [1.4, 7.123, 22.405], [4.979, 3.257, 18.68], [3.156, 9.972, 20.396], [1.534, 0.557, 14.943], [6.654, 9.979, 20.393], [10.152, 0.726, 21.978], [6.653, 7.452, 20.594], [10.103, 3.631, 17.937], [6.653, 0.729, 21.977], [9.934, 9.782, 16.257], [8.386, 3.293, 18.812], [6.653, 2.202, 20.587], [7.035, 2.658, 14.556], [8.404, 8.566, 20.876], [8.404, 4.683, 22.35], [6.652, 5.978, 21.981], [1.404, 3.311, 20.878], [4.904, 4.682, 22.353], [9.497, 5.521, 17.22], [4.7, 7.19, 17.049], [6.617, 5.881, 13.981], [0.966, 6.068, 14.833], [8.513, 8.544, 18.632], [3.394, 8.869, 16.545], [6.772, 8.651, 16.577], [1.403, 4.681, 22.35], [10.154, 7.447, 20.584], [7.207, 2.99, 16.459], [8.406, 7.126, 22.403], [10.395, 1.543, 17.621], [8.404, 3.315, 20.876], [3.153, 7.444, 20.59], [5.653, 4.11, 14.332], [4.902, 8.564, 20.88], [8.014, 7.018, 17.266], [8.403, 9.933, 22.351], [1.402, 9.931, 22.347], [6.363, 6.292, 17.783], [3.153, 2.194, 20.589], [5.935, 1.017, 14.705], [4.837, 8.655, 18.726], [4.901, 7.124, 22.408], [6.71, 2.306, 18.174], [10.154, 2.197, 20.589], [8.23, 4.463, 13.989], [3.198, 3.283, 15.793], [9.744, 5.251, 15.171], [4.902, 3.315, 20.878], [3.189, 10.041, 18.208], [1.436, 3.615, 18.665], [10.374, 1.259, 15.574], [3.152, 5.975, 21.982], [6.652, 4.73, 20.395], [4.902, 1.874, 22.404], [4.904, 9.932, 22.354], [3.231, 3.514, 17.758], [8.402, 1.876, 22.402], [10.15, 9.975, 20.393], [10.322, 3.404, 15.866], [6.618, 9.709, 18.267], [10.154, 4.724, 20.392], [1.403, 1.872, 22.408], [3.52, 5.6, 17.102], [9.955, 10.179, 18.238], [8.669, 1.234, 14.513], [10.153, 5.977, 21.976], [5.201, 6.749, 15.183], [1.404, 8.56, 20.876], [3.155, 4.723, 20.397], [3.306, 5.183, 14.626], [8.034, 0.635, 18.316], [8.279, 4.298, 11.053], [2.949, 1.377, 17.618], [8.204, 6.719, 15.28], [3.696, 1.138, 15.333], [4.39, 3.95, 11.182], [7.38, 9.713, 14.326], [1.362, 8.708, 15.03]]}, "run_times": ["melt and quench of 2 cells with the learned potential PET-MAD, 64 runs (153 atoms): 2,078 to 5,791 s each on 4 vCPUs (AMD EPYC, Intel Xeon).", "r²SCAN relaxation, 127 runs (153 atoms): 92 to 796 s each on 16 vCPUs (AMD EPYC, Intel Xeon).", "HSE06 single point, 4 runs (153 atoms): 467 to 1,190 s each on 16 vCPUs (AMD EPYC, Intel Xeon)."]}